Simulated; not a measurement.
{"formula": "CdTe", "space_group": "F-43m", "property": "a dopant's or impurity's charge states, levels and formation energy", "of": {"defect": "interstitial Na"}, "series": ["Guests between the atoms in CdTe (F-43m)", "Na between the atoms in different crystals"], "results": {"r²SCAN+rVV10": {"method": {"name": "r²SCAN+rVV10 supercell at one k-point, searched from several starting structures in PBEsol, corrected for its size, and set against HSE06's band edges, with the energies of the states that are stable or nearly so from a larger supercell of 128 atoms at four k-points", "program": "VASP 6.6.1 for the supercells and the alignment of the band edges, and our DFT code for the host's permittivities, gap in HSE06 and competing phases, with our own scripts for the search, the relaxations and the size correction", "known_error": "As it's run here, against 10 measured levels of interstitials (all in Si or Ge), this method was 0.08 eV off on average, or 7% of the gap (18% at worst), where guessing mid-gap is 27% off. Any that it didn't find in the gap (2) count as at its edge. That passed our mark. The tests of the method as it's run here weren't blind: the calculation, and our rules for which values count, were refined after results on those cases had been seen, though nothing was fitted to them. Formation energies were checked only for 8 interstitial 3d metals in Si, and were 0.43 eV (16%) from measured ones on average, and mostly too low.", "formation_energies": "They are VASP's, all lowered by 0.01 eV, which is our DFT code's difference from it on single points at a charge of +1, each with its own elements. That is because VASP's PAW files here are lighter."}, "values": {"host_band_gap_in_HSE06_eV": 1.57, "stable_charges": [1, 0], "transition_levels": [{"charges": "+1/0", "rests_on": "a hydrogen-like model with r²SCAN's band mass", "above_valence_band_eV": 1.56, "below_conduction_band_eV": 0.01, "kind": "shallow donor"}], "formation_energy_with_fermi_level_at_valence_band_top_eV": {"+1": -0.65, "0": 0.92}, "formation_energy_with_fermi_level_in_mid_gap_eV": 0.14, "growth_for_these_energies": {"favours_the_defect": "most", "chemical_potentials_from_elements_at_0_K_eV": {"Na": -1.19}, "in_equilibrium_with": ["elemental Cd", "solid Na₄Cd₃Te₅ (structure by analogy)"]}}, "bader_charges": {"method": "Bader's partition of r²SCAN+rVV10's density in our DFT code, on VASP's structures and spins, in units of e. They are usually much smaller than formal charges.", "by_the_cell's_charge": {"+1": {"guest": 0.83, "nearest_neighbours": [{"element": "Cd", "count": 4, "mean_charge": 0.56, "in_the_perfect_crystal": 0.61}, {"element": "Te", "count": 6, "mean_charge": -0.67, "in_the_perfect_crystal": -0.61}]}}}, "second_code": {"method": "Our DFT code repeated the stable states in r²SCAN+rVV10 as single points on VASP's structures and spins, with its own PAW files and its own energies of the elements. It then searched each for a lower electronic state, with the spin free and the atoms held. The structures, the band edges, any change in a larger supercell and any hydrogen-like estimate are taken from the first calculation, so those aren't checked.", "formation_energy_from_the_elements_in_mid_gap": {"VASP_eV": -1.05, "dft_eV": -1.05, "difference_as_percent": -0.5}, "search_by_charge": {"+1": "It found no state more than 0.05 eV lower."}}}, "HSE06": {"method": {"name": "HSE06 supercell at one k-point, with the atoms relaxed from where r²SCAN+rVV10 left them after a search in PBEsol, and corrected for its size, with r²SCAN+rVV10's changes of energy in a larger supercell of 128 atoms at four k-points", "program": "Our DFT code, after the semilocal runs in VASP 6.6.1, with our own scripts for the search, the relaxations and the size correction", "known_error": "As it's run here, against 9 measured levels of interstitials (all in Si or Ge), this method was 0.13 eV off on average, or 12% of the gap (28% at worst), where guessing mid-gap is 26% off. Any that it didn't find in the gap (2) count as at its edge. That missed our pass mark, since it lacked over a fifth of the levels. It gave no value for 1 more. The tests of the method as it's run here weren't blind: the calculation, and our rules for which values count, were refined after results on those cases had been seen, though nothing was fitted to them."}, "values": {"host_band_gap_eV": 1.57, "stable_charges": [1, 0], "transition_levels": [{"charges": "+1/0", "rests_on": "a hydrogen-like model with r²SCAN's band mass", "above_valence_band_eV": 1.56, "below_conduction_band_eV": 0.01, "kind": "shallow donor"}]}, "second_code": {"method": "For a random sample, VASP repeated this study in HSE06 with its own PAW files, from the same structures of r²SCAN's, which it relaxed. It shares the host's gap, the step from the supercell's k-point to the valence-band top, the permittivity and r²SCAN's changes in a larger supercell. It tried only the spins that r²SCAN had, and made no search for a lower state.", "formation_energy_from_the_elements_in_mid_gap": {"dft_eV": -0.81, "VASP_eV": -0.81, "difference_as_percent": 0.1}, "result": "Neither code has a settled deep level."}}, "DD-RSH-CAM": {"method": {"name": "DD-RSH-CAM supercell at one k-point, with the atoms relaxed from where r²SCAN+rVV10 left them after a search in PBEsol, and corrected for its size, with r²SCAN+rVV10's changes of energy in a larger supercell of 128 atoms at four k-points", "program": "Our DFT code, after the semilocal runs in VASP 6.6.1, with our own scripts for the search, the relaxations and the size correction", "known_error": "As it's run here, against 9 measured levels of interstitials (all in Si or Ge), this method was 0.23 eV off on average, or 20% of the gap (54% at worst), and mostly too high, where guessing mid-gap is 26% off. Any that it didn't find in the gap (2) count as at its edge. That missed our pass mark, since it lacked over a fifth of the levels. It gave no value for 1 more. The tests of the method as it's run here weren't blind: the calculation, and our rules for which values count, were refined after results on those cases had been seen, though nothing was fitted to them."}, "values": {"host_band_gap_eV": 1.96, "stable_charges": [1, 0], "transition_levels": [{"charges": "+1/0", "rests_on": "a hydrogen-like model with r²SCAN's band mass", "above_valence_band_eV": 1.95, "below_conduction_band_eV": 0.01, "kind": "shallow donor"}]}, "second_code": {"method": "For a random sample, VASP repeated this study in DD-RSH-CAM with its own PAW files, from the same structures of r²SCAN's, which it relaxed. It shares the host's gap, the step from the supercell's k-point to the valence-band top, the permittivity and r²SCAN's changes in a larger supercell. It tried only the spins that r²SCAN had, and made no search for a lower state.", "result": "Neither code has a settled deep level."}}}, "agreement": "The functionals r²SCAN+rVV10, HSE06 and DD-RSH-CAM agree that this defect can turn positive (a donor level), and that it is stable at a charge of +1 and 0. A level counts here however deep it is, and needn't dope the crystal. The one level that can be compared is (+1/0): r²SCAN+rVV10, HSE06 and DD-RSH-CAM make it shallow by the same hydrogen-like model, and differ by under 1% of the gap. These results aren't independent: the hybrids start from r²SCAN+rVV10's structures and spins, or from each other's, and try no other charge, and r²SCAN+rVV10 takes HSE06's band edges.", "formation_energy_from_the_elements_in_mid_gap": {"about": "The guest comes from its element at 0 K, and any atom that it replaces returns to its own, so no compound limits their chemical potentials. The Fermi level is in the middle of HSE06's gap, and each method has its own lowest charge there. The elements have r²SCAN's structures and magnetic orders in each method, but for weak moments and moves worth under 0.05 eV, and any change that r²SCAN found in a larger supercell is added in each. Unless it's noted otherwise, the r²SCAN and rev-vdW-DF2 values are VASP's, shifted by our DFT code's difference from it on single points in r²SCAN. The HSE06 value comes from the same code and supercells as its levels, with no dispersion forces. The rev-vdW-DF2 value comes from single points in VASP on r²SCAN's structures and spins, at each charge within 0.5 eV of the lowest in r²SCAN. HSE06's and rev-vdW-DF2's formation energies haven't been checked against measurements.", "r²SCAN+rVV10": {"program": "VASP, shifted towards our DFT code", "charge": 1, "energy_eV": -1.05}, "HSE06": {"program": "our DFT code", "charge": 1, "energy_eV": -0.81, "by_charge_with_fermi_level_at_valence_band_top_eV": {"+1": -1.6}}, "rev-vdW-DF2": {"program": "VASP, shifted towards our DFT code", "charge": 1, "energy_eV": -0.85}, "agreement": {"on_the_sign": "they agree", "spread_eV": 0.24, "spread_as_percent_of_the_mean_size": 27}}, "explaining_quantities": {"about": "These are for the first supercell, and the charges that came out stable, except those whose energy is only an estimate. Each functional relaxes from the last one's structure, and stops once it's predicted to gain under 8 meV more (16 in r²SCAN, after its first step), so distances may be a few hundredths of an Å off its own minimum, or still the last one's. One k-point can split bonds that should be equal, by as much as 6% for a soft centre in a narrow gap, and so a splitting of that size doesn't show a real distortion. A guest's move off its site may be false too. Orbitals are Kohn–Sham ones at the supercell's one k-point, which misses the band edges, and count from that functional's own valence-band top with no correction for the cell's charge, so they aren't transition levels. The nearest atoms needn't all be bonded.", "host_band_edges_on_r²SCAN+rVV10's_structure_with_the_mean_potentials_aligned": {"r²SCAN+rVV10": {"valence_band_top_eV": 0.0, "conduction_band_bottom_eV": 1.17}, "HSE06": {"valence_band_top_eV": -0.25, "conduction_band_bottom_eV": 1.32}}, "host_static_permittivity_in_r²SCAN_principal_values": [10.4, 10.4, 10.4], "r²SCAN+rVV10": {"moments_and_shares": "within VASP's atomic spheres", "by_charge": {"+1": {"no_atom_moved_in_this_functional": true, "nearest_atoms_Å": {"Cd": [3.02, 3.02, 3.03, 3.03], "Te": [3.23, 3.23, 3.23, 3.24, 3.24, 3.25]}, "largest_move_of_a_host_atom_Å": 0.2, "the_cell's_moment_μB": 0, "highest_filled_orbital": {"eV": -0.11, "percent_on_the_guest": 0}, "lowest_empty_orbital": {"eV": 2.04, "percent_on_the_guest": 0}}}}, "HSE06": {"moments_and_shares": "Hirshfeld's and Voronoi's, in our DFT code", "by_charge": {"+1": {"no_atom_moved_in_this_functional": true, "nearest_atoms_Å": {"Cd": [3.02, 3.02, 3.03, 3.03], "Te": [3.23, 3.23, 3.23, 3.24, 3.24, 3.25]}, "largest_move_of_a_host_atom_Å": 0.2, "the_cell's_moment_μB": 0, "highest_filled_orbital": {"eV": -0.14, "percent_on_the_guest": 0}, "lowest_empty_orbital": {"eV": 2.49, "percent_on_the_guest": 1}}}}, "DD-RSH-CAM": {"moments_and_shares": "Hirshfeld's and Voronoi's, in our DFT code", "by_charge": {"+1": {"nearest_atoms_Å": {"Cd": [3.03, 3.04, 3.04, 3.04], "Te": [3.21, 3.21, 3.21, 3.22, 3.22, 3.23]}, "largest_move_of_a_host_atom_Å": 0.22, "the_cell's_moment_μB": 0, "highest_filled_orbital": {"eV": -0.14, "percent_on_the_guest": 0}, "lowest_empty_orbital": {"eV": 2.88, "percent_on_the_guest": 1}}}}}, "structure": {"host": {"relaxed_in": "r²SCAN+rVV10", "relaxed_by": "our DFT code", "cell": {"a": 6.517}, "sites": [["Cd", "4a", 0, 0, 0], ["Te", "4c", 0.25, 0.25, 0.25]], "starting_structure": "a measured one from the Crystallography Open Database"}, "defect_in_r²SCAN+rVV10": {"supercell_vectors_Å": [[9.775, 0.0, -9.775], [0.0, 9.775, -9.775], [9.775, 9.775, 0.0]], "the_16_nearest_atoms_from_the_guest_by_charge_Å": {"+1": [["Cd", -1.74, -1.74, 1.75], ["Cd", -1.74, 1.74, -1.75], ["Cd", 1.75, -1.75, -1.74], ["Cd", 1.75, 1.76, 1.74], ["Te", 0.0, 3.23, -0.01], ["Te", -3.23, -0.01, -0.01], ["Te", 0.01, -0.01, 3.23], ["Te", 3.24, -0.01, 0.0], ["Te", 0.01, -0.02, -3.24], ["Te", 0.0, -3.25, 0.0], ["Cd", -4.88, 1.64, 1.63], ["Cd", -4.88, -1.64, -1.64], ["Cd", -1.63, 4.88, 1.63], ["Cd", 1.64, -1.64, 4.88], ["Cd", -1.63, 1.64, 4.88], ["Cd", -1.63, -4.88, -1.64]]}}}, "notes": {"on all the methods": ["Charges from +1 to −1 were calculated, in a supercell of 54 atoms whose images lie 13.8 Å apart. There, at one mean-value k-point, away from Γ, VASP relaxed 33 defect structures with PBEsol, and then, with r²SCAN+rVV10, the best at each charge that the defect held. A relaxation stops, often at its first step in the second functional, once it is predicted to gain under 4 meV more in the first or 8 meV in the second (16 after its first step), and that gain is counted. One that runs out of steps may have up to 50 meV left. The size correction (after Kumagai and Oba) uses a static permittivity of 10.4. Of the structures in PBEsol, 24 began from random places, at a charge of +1. An earlier best structure at each such charge was also relaxed further in PBEsol, towards a tolerance of 0.2 meV. Where PBEsol left other forms near the best there, the lowest few were relaxed in r²SCAN+rVV10 too. That stage found no clearly lower state that is counted.", "Only its likeliest places and some random ones were calculated, so a lower one may have been missed.", "A guest that takes a host atom's site, and leaves that atom between the others, can count as this defect too, but the search often misses such forms. The values aren't compared with those of the two as separate defects, which may cost less.", "Only the nearest neighbours are listed, so longer bonds may be left out.", "Every value leaves out spin–orbit coupling, which in r²SCAN+rVV10 narrows the host's gap by 0.26 eV (22%).", "The host was relaxed with its symmetry kept. On a coarser k-mesh that both codes took, VASP's gap with the supercell's PAW files differs from our DFT code's in HSE06 by −0.092 eV (−5.8%), and in DD-RSH-CAM by −0.060 eV (−3.1%). The conduction-band bottom is set by our DFT code's gap, so depths below it from VASP's cells would change by as much against VASP's own.", "DD-RSH-CAM's share of exact exchange comes from the electronic permittivity in r²SCAN, and wasn't made self-consistent. Fitted to the screening in the random-phase approximation on r²SCAN's bands, its inverse range is 1.14 Å⁻¹.", "The search can still miss a lower structure. In 91 settled defects of a random sample, twelve further random starting structures at each charge that they held lowered the least energy at some Fermi level by over 0.1 eV in 11, in r²SCAN's first supercell. The median of those falls was 0.4 eV (17% of the gap), and the largest 1.9 eV. Counting unstable charges too, 27 of 424 states fell by over 0.1 eV. This record's search had one more round than was tested there, and how often that still misses a structure wasn't measured.", "To scale any error here, 0.1 eV is 6.3% of this crystal's gap in HSE06. The tests and other runs of ours that the methods' notes cite mostly used earlier builds of the programs."], "on r²SCAN+rVV10": ["Aligned by the mean electrostatic potential, HSE06's valence-band top lies 0.25 eV below r²SCAN+rVV10's, and its conduction-band bottom 0.15 eV above r²SCAN+rVV10's, whose gap is 1.17 eV with the supercell's settings. Unless it is said below, a deep level stays put while those edges move, so its depth changes by that edge's shift.", "With r²SCAN+rVV10, VASP also relaxed the states that are stable or nearly so in a larger supercell, of 128 atoms whose images lie 18.4 Å apart, and corrected them likewise. That changed their energies by −0.03 eV at +1. In that cell they and the perfect crystal were last relaxed with four k-points in place of one, which by itself changed their energies by up to 0.01 eV. The results include those changes, while the structures are the first cell's. Any other charge takes the change of the nearest one that was repeated. Counting from the valence-band top, the first cell alone gave (+1/0) shallow, about 0.013 eV from the conduction-band bottom by a hydrogen-like model.", "The level (+1/0) is shallow: no deeper state of its electron was found by a search that began in PBEsol, and a hydrogen-like model with a calculated band mass of 0.11 free-electron masses binds it by roughly 0.013 eV.", "At a charge of +1, it has 4 Cd at 3.02 Å and 6 Te at 3.24 Å.", "From its element at 0 K, whatever else that would form, it costs 1.19 eV less.", "With the Fermi level less than 0.65 eV above the valence-band top its energy is below zero, so it would form until it had pushed the Fermi level back.", "The chemical potentials rest on energies at 0 K in r²SCAN+rVV10, by our DFT code, of the elements, the host and any competing phases, each relaxed within its symmetry and searched for lower magnetic states in small cells. Those phases were picked from lists of known and predicted crystals by earlier calculations and learned potentials' estimates, so one may have been missed. Unmeasured cells that seem to be only the host with a little of the guest weren't counted.", "The potentials depend on a compound of which our lists have no measured structure. If it isn't really so stable, the defect would usually cost less."], "on HSE06": ["Our DFT code then relaxed the perfect cell and two of the defect's structures in HSE06, on the same lattice but without dispersion forces. The perfect cell's atoms hardly moved. The valence-band top is the perfect cell's highest level, moved by HSE06's step from its k-point to the true top, and the gap of 1.6 eV is HSE06's by our DFT code.", "At each structure's end our DFT code searched for a lower electronic state, with the net spin free. The atoms were held in that search, so it can miss a state that is lower only once they have moved. For the states that count it found none more than 0.03 eV lower.", "With r²SCAN+rVV10, VASP also relaxed the states that are stable or nearly so in a larger supercell, of 128 atoms whose images lie 18.4 Å apart, and corrected them likewise. That changed their energies by −0.03 eV at +1. In that cell they and the perfect crystal were last relaxed with four k-points in place of one, which by itself changed their energies by up to 0.01 eV. HSE06 wasn't run in that cell, and its energies at those charges are given the same changes. Any other charge takes the change of the nearest one that was repeated.", "As the Fermi level rises through the gap, the defect's charge goes from +1 to 0. (+1/0) is shallow: no deeper state of its electron was found, and a hydrogen-like model with a calculated band mass of 0.11 free-electron masses binds it by roughly 0.013 eV. No negative state was found to be stable in the gap.", "Counting from the valence-band top, the study from r²SCAN+rVV10's energies, in the same gap, has (+1/0) shallow, about 0.013 eV from the conduction-band bottom by a hydrogen-like model.", "At a charge of +1, it has 4 Cd at 3.02 Å and 6 Te at 3.24 Å.", "In HSE06 some of the charge is in a band at a charge of 0, so that state is left out.", "The defect's own relaxation in HSE06 gained 0.00 eV at +1.", "These further numbers aren't settled. A state at a charge of 0 isn't counted, since some of the charge is in a band. If it is counted, then by HSE06's own states, at +1 and 0, (+1/0) lies 0.73 eV inside the conduction band. The energy of so spread an electron depends on the cell. At its one k-point, the perfect crystal's lowest empty level lies 0.98 eV above the conduction-band bottom, and the electron gains up to 0.07 eV by exchange with itself.", "A shallow level's depth isn't the hybrid's own, since the model takes the mass and permittivity that the study in r²SCAN used."], "on DD-RSH-CAM": ["Our DFT code then relaxed the perfect cell and two of the defect's structures in DD-RSH-CAM, on the same lattice but without dispersion forces. The perfect cell's atoms hardly moved. The valence-band top is the perfect cell's highest level, moved by DD-RSH-CAM's step from its k-point to the true top, and the gap of 2.0 eV is DD-RSH-CAM's by our DFT code. DD-RSH-CAM's share of exact exchange falls from 100% at short range to 13% at long range, which is the inverse of the crystal's electronic permittivity, and is half way between at 0.4 Å.", "At each structure's end our DFT code searched for a lower electronic state, with the net spin free. The atoms were held in that search, so it can miss a state that is lower only once they have moved. For the states that count it found none more than 0.03 eV lower.", "With r²SCAN+rVV10, VASP also relaxed the states that are stable or nearly so in a larger supercell, of 128 atoms whose images lie 18.4 Å apart, and corrected them likewise. That changed their energies by −0.03 eV at +1. In that cell they and the perfect crystal were last relaxed with four k-points in place of one, which by itself changed their energies by up to 0.01 eV. DD-RSH-CAM wasn't run in that cell, and its energies at those charges are given the same changes. Any other charge takes the change of the nearest one that was repeated.", "As the Fermi level rises through the gap, the defect's charge goes from +1 to 0. (+1/0) is shallow: no deeper state of its electron was found, and a hydrogen-like model with a calculated band mass of 0.11 free-electron masses binds it by roughly 0.013 eV. No negative state was found to be stable in the gap.", "Counting from the valence-band top, the study from r²SCAN+rVV10's energies, in HSE06's gap of 1.6 eV, has (+1/0) shallow, about 0.013 eV from the conduction-band bottom by a hydrogen-like model.", "At a charge of +1, it has 4 Cd at 3.04 Å and 6 Te at 3.22 Å.", "In DD-RSH-CAM some of the charge is in a band at a charge of 0, so that state is left out.", "The defect's own relaxation in DD-RSH-CAM gained 0.01 eV at +1.", "These further numbers aren't settled. A state at a charge of 0 isn't counted, since some of the charge is in a band. If it is counted, then by DD-RSH-CAM's own states, at +1 and 0, (+1/0) lies 0.60 eV inside the conduction band. The energy of so spread an electron depends on the cell. At its one k-point, the perfect crystal's lowest empty level lies 0.98 eV above the conduction-band bottom, and the electron gains up to 0.20 eV by exchange with itself.", "A shallow level's depth isn't the hybrid's own, since the model takes the mass and permittivity that the study in r²SCAN used."]}, "run_times": ["HSE06 single point, with a search for lower states, in our DFT code (54 atoms): 471 s on 8 vCPUs (AMD EPYC).", "HSE06 relaxation, with a search for lower states, in our DFT code, 3 runs (54 to 55 atoms): 313 to 884 s each on 8 vCPUs (AMD EPYC, Intel Xeon).", "HSE06 band edges of the host in our DFT code (2 atoms): 4 s on 16 vCPUs (AMD EPYC).", "DD-RSH-CAM single point, with a search for lower states, in our DFT code (54 atoms): 766 s on 8 vCPUs (Intel Xeon).", "DD-RSH-CAM relaxation, with a search for lower states, in our DFT code, 3 runs (54 to 55 atoms): 616 to 2,164 s each on 8 vCPUs (Intel Xeon).", "DD-RSH-CAM band edges of the host in our DFT code (2 atoms): 7 s on 16 vCPUs (AMD EPYC).", "HSE06 single point of a reference in our DFT code (1 atoms): 14 s on 8 vCPUs (AMD EPYC).", "r²SCAN+rVV10 single point, with a search for lower states, in our DFT code, 2 runs (54 to 55 atoms): 58 to 87 s each on 8 vCPUs (AMD EPYC, Intel Xeon).", "r²SCAN+rVV10 single point of a reference in our DFT code (1 atoms): 3 s on 8 vCPUs (AMD EPYC)."]}